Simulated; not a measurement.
{"formula": "CsKSn2Bi2", "space_group": "P3m1", "property": "orbital make-up of the electronic states", "method": {"name": "r²SCAN+rVV10, with Löwdin's projections of the states", "program": "our DFT code", "known_error": "In our tests on 61 crystals, our DFT code and VASP agreed within 0.05 eV on a centre and 1 point on a share nine times in ten, but another choice of orbitals often changes a share by 10 to 60% of itself, and typically moves a centre by 0.1 eV, or by 0.3 for an early metal's d and 0.7 for a metal's p."}, "notes": ["Our DFT code projects the states on free atoms' orbitals, made orthogonal by Löwdin's method, and our own script averages over energy, so counts and shares are approximate.", "A shell's centre is the mean energy of the middle 80% of its filled states, over all its element's atoms, and its marks are the means around their 10% and 90% points. Its count includes its share of the bonds, so a formally empty shell has one too.", "Energies are from the valence-band top, and states are counted down to −17 eV. A shell may have gaps between its marks, so its centre is a mean and needn't be a level. Weight in a distant band can pull a mark far out, and the centre too.", "The shares of the highest filled and the lowest empty state are means over any states that are degenerate with them. Those within 0.3 eV can differ, since a flatter band nearby can outweigh that state.", "The rest of the states lies in shells that aren't named, such as most elements' outer s, or in no orbital, as between the atoms. Most metals' empty p shells aren't projected on, so their neighbours' counts and shares take in part of that weight.", "The empty d shell of Cs isn't projected on, so the other atoms' shares take in part of that weight.", "These states are calculated without spin–orbit coupling, which would split Bi 6p, Cs 5p and Sn 5p, and could mix or swap the make-up of the band edges.", "The remaining notes are on the crystal's structure and ground state.", "The ground state's two gaps alone don't show whether spin–orbit coupling has inverted the bands.", "Without spin–orbit coupling, the gap in r²SCAN+rVV10 of a compound of Pb, Bi or Po can be far wider than the real one, as it is in PbTe and Bi₂Te₃."], "values": {"filled_shells": {"Cs 5p": {"electrons_per_atom": 5.9, "centre_eV": -10.17, "lower_mark_eV": -10.5, "upper_mark_eV": -10.0}, "K 3p": {"electrons_per_atom": 6.0, "centre_eV": -15.28, "lower_mark_eV": -15.3, "upper_mark_eV": -15.2}, "Sn 5s": {"electrons_per_atom": 1.7, "centre_eV": -6.87, "lower_mark_eV": -9.6, "upper_mark_eV": -3.5}, "Sn 5p": {"electrons_per_atom": 2.6, "centre_eV": -2.26, "lower_mark_eV": -7.3, "upper_mark_eV": -1.0}, "Bi 6s": {"electrons_per_atom": 1.7, "centre_eV": -11.04, "lower_mark_eV": -11.9, "upper_mark_eV": -7.3}, "Bi 6p": {"electrons_per_atom": 3.6, "centre_eV": -2.45, "lower_mark_eV": -6.0, "upper_mark_eV": -1.0}}, "shares_within_0.3_eV_of_the_valence_band_top_percent": {"Bi 6p": 50, "Sn 5p": 29, "Sn 5s": 9, "Bi 6s": 2, "the rest": 10}, "shares_within_0.3_eV_of_the_conduction_band_bottom_percent": {"Sn 5p": 44, "Bi 6p": 24, "Bi 6s": 10, "Sn 5s": 8, "the rest": 14}, "shares_of_the_highest_filled_state_percent": {"Bi 6p": 62, "Sn 5p": 17, "Sn 5s": 14, "the rest": 7}, "shares_of_the_lowest_empty_state_percent": {"Sn 5p": 52, "Bi 6p": 30, "Bi 6s": 7, "Sn 5s": 1, "the rest": 11}}, "structure": {"cell": {"a": 4.535, "c": 13.541}, "sites": [["Cs", "1a", 0, 0, 0], ["K", "1b", "1/3", "2/3", 0.4995], ["Sn", "1c", "2/3", "1/3", 0.3143], ["Sn", "1c", "2/3", "1/3", 0.7878], ["Bi", "1a", 0, 0, 0.6805], ["Bi", "1b", "1/3", "2/3", 0.2071]], "relaxed_in": "r²SCAN+rVV10", "starting_structure": "a calculated one from the Open Quantum Materials Database"}, "ground_state": {"method": "r²SCAN+rVV10", "program": "our DFT code", "energy_above_hull_meV_per_atom": 7, "magnetic_order": "none"}, "notes_on_the_results": {"notes": ["The highest energy at which Cs 5p holds most of the states is −9.94 eV, and the next band begins 2.50 eV above that. The highest energy at which K 3p holds most of the states is −15.24 eV, and the next band begins 3.05 eV above that."]}, "run_times": {"this_property": ["Our DFT code, r²SCAN+rVV10 single point with density of states (6 atoms, 192 k-points, 784-point k-mesh for the density of states): 19 s on 16 vCPUs (Intel Xeon)."]}}